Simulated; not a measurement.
{"formula": "MoMnIrSi", "space_group": "F-43m", "property": "relaxed structure and formation energy", "method": {"name": "r²SCAN", "program": "dft", "known_error": "On magnetic metals in our tests, it missed measured formation enthalpies by 0.08 eV per atom and volumes by 2% on average. Its competing phases and elements may have used any of our builds. Put on one zero, their energies agreed within 0.13 meV per atom in nine of ten, but about one magnetic run in fifty ended in another state."}, "notes": ["A learned potential took the relaxation's first steps, and DFT finished it. No distortion of lower symmetry was looked for, except any that an order of spins or orbitals brings, so the crystal may be unstable against one.", "The values with spin–orbit coupling rest on a further run, with no atom moved and the spins started along c. All the others leave it out.", "The hull is built from a list of measured and predicted phases of these elements, in the same method. Most of those were relaxed by a learned potential and then loosely by DFT, which in a few left the potential's cell as it was.", "In our tests the cohesive energies of 22 transition metals missed by 0.4 eV per atom on average, and a compound carries its elements' errors in proportion.", "The states at the Fermi level are averaged over about 0.1 eV.", "Our list of phases has no other structure of this formula, so none was compared.", "r²SCAN can give a metal moments that are too large, or that the real one lacks, and can choose the wrong order."], "structure": {"cell": {"a": 5.986}, "sites": [["Mo", "4a", 0, 0, 0], ["Mn", "4c", 0.25, 0.25, 0.25], ["Ir", "4b", 0.5, 0.5, 0.5], ["Si", "4d", 0.75, 0.75, 0.75]], "relaxed_in": "r²SCAN", "before_relaxation": {"source": "a calculated one from the Alexandria database", "space_group": "F-43m", "cell": {"a": 6.01}, "sites": [["Mo", "4a", 0, 0, 0], ["Mn", "4c", 0.25, 0.25, 0.25], ["Ir", "4b", 0.5, 0.5, 0.5], ["Si", "4d", 0.75, 0.75, 0.75]]}}, "values": {"formation_energy_eV_per_atom": -0.45, "energy_above_hull_meV_per_atom": 96, "cohesive_energy_eV_per_atom": 5.61, "band_gap_eV": 0.0, "states_at_fermi_level_per_eV_per_atom": 0.27, "unenhanced_sommerfeld_coefficient_mJ_per_K2_per_mol_of_atoms": 0.64, "density_g_per_cm3": 11.49, "volume_Å3_per_atom": 13.41, "magnetic_order": "ferrimagnetic", "kind_of_order_is_decided_in_this_method": true, "net_moment_μB_per_formula_unit": 2.07, "formation_energy_with_spin_orbit_eV_per_atom": -0.442, "band_gap_with_spin_orbit_eV": 0.0, "states_at_fermi_level_with_spin_orbit_per_eV_per_atom": 0.28, "dimensions_of_bonding": 3, "is_polar": false, "nearest_neighbours_Å": {"Mn–Ir": 2.59, "Mo–Mn": 2.59, "Mo–Si": 2.59}, "neighbours": {"Mo": "4 Mn at 2.59 Å, 4 Si at 2.59 Å and 6 Ir at 2.99 Å", "Mn": "4 Mo at 2.59 Å, 4 Ir at 2.59 Å and 6 Si at 2.99 Å", "Ir": "4 Mn at 2.59 Å, 4 Si at 2.59 Å and 6 Mo at 2.99 Å", "Si": "4 Mo at 2.59 Å, 4 Ir at 2.59 Å and 6 Mn at 2.99 Å"}, "lowest_mixture_of_other_formulas": [{"formula": "MnIrSi", "space_group": "Pnma", "share_of_atoms": 0.5, "formation_energy_eV_per_atom": -0.715, "structure_is_from": "the Materials Project"}, {"formula": "Mo3Si", "space_group": "Pm-3n", "share_of_atoms": 0.333, "formation_energy_eV_per_atom": -0.329, "structure_is_from": "the Materials Project"}, {"formula": "MnIr", "space_group": "P4/mmm", "share_of_atoms": 0.167, "formation_energy_eV_per_atom": -0.471, "structure_is_by_analogy": true}], "energy_above_that_mixture_meV_per_atom": 96}, "notes_on_the_results": {"notes": ["The formation energy is relative to bcc Mo, antiferromagnetic δ-Mn (lower in r²SCAN than its usual form), fcc Ir and diamond Si.", "Its electrons could fill whole bands, but these overlap the next by at least 0.83 eV."]}, "run_times": {"relaxation_and_ground_state": ["The learned potential PET-OMat, first guess at the structure, which DFT may not use (4 atoms): 10 s on 4 vCPUs (Intel Xeon).", "r²SCAN single point, 2 runs (4 atoms, spin-polarised): 9 s (6×6×6 k-mesh) and 12 s (9×9×9 k-mesh, light settings) on 4 vCPUs (Intel Xeon).", "r²SCAN relaxation (4 atoms, 9×9×9 k-mesh, spin-polarised, 5 steps): 21 s on 4 vCPUs (Intel Xeon).", "r²SCAN relaxation, 3 runs (spin-polarised): from 10 s (8 atoms, 392 k-points, 5 steps) to 14 s (16 atoms, 196 k-points, 5 steps) on 16 vCPUs (AMD EPYC), summing to 35 s.", "r²SCAN single point, 5 runs (spin-polarised): from 8 s (4 atoms, 9×9×9 k-mesh, light settings) to 22 s (8 atoms, 512 k-points, light settings) on 4 vCPUs, summing to 79 s.", "r²SCAN single point, 3 runs (16 atoms, spin-polarised): from 11 s (256 k-points, light settings) to 30 s (1,024 k-points) on 16 vCPUs (AMD EPYC), summing to 54 s.", "r²SCAN single point with band energies (4 atoms, 16×16×16 k-mesh, bands at 145 k-points, spin-polarised): 14 s on 4 vCPUs (AMD EPYC).", "r²SCAN single point with density of states (4 atoms, 14×14×14 k-mesh, spin-polarised): 18 s on 4 vCPUs (AMD EPYC).", "r²SCAN+SOC single point with density of states (4 atoms, 14×14×14 k-mesh): 32 s on 16 vCPUs (AMD EPYC).", "Together these used 43 vCPU-minutes."]}}